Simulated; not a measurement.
{"formula": "La2Au2Si3", "space_group": "Cmcm", "property": "Mössbauer parameters", "of": {"nucleus": "197Au"}, "method": {"name": "r²SCAN", "program": "dft", "known_error": "Those of linear gold(I) were 11 to 38% too small, and those of square-planar gold(III) up to 1.9 mm/s off, most of all where the measured one is near zero."}, "notes": ["Spin–orbit coupling is left out, which can move the gradients at and beside Au. In our tests it moved some heavy elements' by next to nothing, and Bi's in Bi₂Se₃ by over half.", "Where the asymmetry is near 1, the signs and Vzz's axis say little.", "The line was fitted to shifts from −1.47 to +2.45 mm/s, so one outside that range may be further off."], "values": {"sites": {"Au": {"isomer_shift_mm_per_s": null, "quadrupole_splitting_mm_per_s": 1.24, "Vzz_1e21_V_per_m2": 10.2, "asymmetry": 1.0}}}, "structure": {"cell": {"a": 4.548, "b": 18.678, "c": 6.997}, "sites": [["La", "4c", 0, 0.0523, 0.25], ["La", "4c", 0, 0.8428, 0.25], ["Au", "8f", 0, 0.3179, 0.5521], ["Si", "4c", 0, 0.2233, 0.25], ["Si", "8f", 0, 0.4445, 0.0789]], "relaxed_in": "r²SCAN", "starting_structure": "a calculated one from the Alexandria database"}, "ground_state": {"method": "r²SCAN", "program": "dft", "energy_above_hull_meV_per_atom": 88, "magnetic_order": "none"}, "notes_on_the_results": {"notes": ["The parameters are for atoms at rest. Velocities are for the γ ray of 77.3 keV. The splitting has the sign of eQVzz, for the ground level's tabulated quadrupole moment Q of +547 mb (Stone, IAEA, INDC(NDS)-0833, 2021).", "At Au the isomer shift comes out as +2.67 mm/s.", "At Au the asymmetry is so near 1 that the quadrupole splitting and Vzz have no sign.", "By Löwdin's projections in the DFT code, Au's d orbitals hold 9.58 electrons, and dxy + dx²−y² − (dxz + dyz)/2 − dz² is 0.00, with z along the axis of Vzz. These counts move charge from anions to cations, so they compare only between sites with like neighbours, and to about 0.03 electron. A positive imbalance makes Vzz more positive, but uneven p orbitals, which aren't counted, often outweigh it.", "The isomer shift is against a source in Pt, from the density at the nucleus by a straight line that is fitted to the measured shifts of 12 sites. It misses those by nearly a fifth of their range, so the shift isn't given as a value."]}, "run_times": {"this_property": ["r²SCAN single point with electric field gradients (14 atoms, 756 k-points): 91 s on 4 vCPUs (Intel Xeon).", "r²SCAN single point with electric field gradients on a coarser k-mesh as a check (14 atoms, 360 k-points): 71 s on 4 vCPUs (Intel Xeon).", "r²SCAN single point (14 atoms, 360 k-points): 19 s on 16 vCPUs (AMD EPYC).", "Together these used 16 vCPU-minutes."]}}